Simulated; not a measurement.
{"step": "Si2Cl6* → SiCl2SiCl3* + Cl*", "covered_by": "Si*, 12 in the cell, or 7.6 a nm²", "face": "IrSi(011)", "about": "Part of a network of reactions for the thermal atomic layer deposition of IrSi on itself. The slab was cut from the crystal at rev-vdW-DF2's lattice (a = 5.556, b = 3.295, c = 6.265 Å), and is 7.4 Å thick, with its lowest 50% of atoms held and Si outermost. In rev-vdW-DF2 it had the lowest surface energy, by only 1 to 3%, of 38 endings of 9 low-index faces that aren't polar, each in its smallest cell, at chemical potentials midway between those of the film's equilibria with its two neighbouring solids. In rev-vdW-DF2's tests of this slab with Cl, CO and an adatom, a finer k-mesh than the energies' moved an energy of adsorption by up to 0.03 eV (1.6%), and more held layers by 0.07 eV (4.1%), where the percentages are of those energies' mean size.", "method": "Plane-wave PAW DFT in our DFT code. rev-vdW-DF2 made the structures and vibrations, from starts that learned potentials proposed, and r²SCAN+rVV10, optB88-vdW and RPBE are single points on those structures. optB88-vdW is close kin to rev-vdW-DF2, so their agreement shows little. RPBE has no dispersion, so it binds large fragments too weakly, to the slab and to each other. A star marks what is adsorbed. Energies are electronic, with no zero-point energy unless they say so. PET-MAD ran with D3 dispersion. The slab is Ir48Si48, with its lowest 48 atoms held, in a cell of 1.57 nm² by 27.5 Å, with a dipole correction. Its k-mesh is 2×2 shifted for structures and 2×2 shifted for energies, which are extrapolated from a Gaussian smearing of 0.2 eV. Each energy had a search for lower electronic states. rev-vdW-DF2's also tested for a magnet, and the other methods have spin only where it found one. In a bond or a structure the slab's atoms are marked (s) and the layer's (l), and z is from the slab's highest atom under the layer alone. Atoms count as bonded within 1.22 times the sum of their covalent radii plus 0.1 Å, and hollows of different stacking aren't told apart. Wavenumbers are with the slab held still, so by the reduced mass the stretch of a bond to one of its atoms is too low, by up to about half where that atom is much the lighter. The layer is held still too, so the stretch of a heavy atom's bond to one of its light atoms can be several times too low. The layer serves as the surface. Its atoms stay near their places in the lowest arrangement found in which all touch the slab, and none of the slab's moves by over about 1.8 Å. Each energy is taken against that layer alone. Whatever the equation names is added to the whole layer. Whether such a layer would form, or last at a process's temperature, isn't tested here. Each reactant and product is at its lowest found, in a cell of its own with the whole layer. But Si2Cl6* was sought by landing the free molecule, so a lower form may lie behind a barrier. A path may pass through such a form, and the values still count from the given one.", "the_layer_alone_in_rev-vdW-DF2": {"copies_by_their_bonds": {"Si to 2 Ir and 1 Si": 8, "Si to 2 Ir": 4}, "contacts_of_bonding_length_between_copies": {"Si–Si": 12}}, "search": "The learned potential PET-MAD began 18 scans and 40 guesses with the bonds half made, and refined the lowest. DFT tried 3 of its lowest paths, and a lower one may exist. Moves between sites are taken to be faster than the step.", "known_errors": ["Against 15 barriers of small molecules on Ru, Rh, Ir and NiAl, derived from measurements (three are those of functionals that match molecular beams, one of them RPBE), the mean absolute error was 0.41 eV (46% of the mean size) in rev-vdW-DF2, 0.50 (55%) in r²SCAN+rVV10, 0.35 (39%) in optB88-vdW and 0.16 (18%) in RPBE. On average rev-vdW-DF2 put the 7 from the gas 0.56 eV (77%) too low, the 5 splittings on the surface 0.29 eV (31%) too low and the 3 recombinations 0.28 eV (22%) too high. In rev-vdW-DF2, 29 differences between them of over 0.2 eV (0.87 on average) were 58% off, and 86% had the right sign. So rev-vdW-DF2 missed our pass mark (0.2 eV and 25%, with differences under 50% off and 85% right in sign). RPBE met it. Trends between faces are barely tested. No measured case had a halogen, a precursor or a large ligand, or was on Mo or a silicide.", "That check is of clean faces. Among spectators only two values were checked, water's binding among O on Ru and CO's barrier to burning among O on Rh (with 0.44 of a layer, against the measured 0.5), and the mean absolute error was 0.18 eV (20% of the mean size) in rev-vdW-DF2, 0.33 (37%) in r²SCAN+rVV10, 0.18 (21%) in optB88-vdW and 0.27 (30%) in RPBE. These are too few for a pass.", "A lower arrangement may exist. A fragment that is no step's reactant has seldom had such a start.", "Of 161 random states and tops on covered faces, a search twice as long from another seed found one lower by over 0.1 eV for 29 (18%), by 1.12 eV at most, and only a higher one for 25. It found one for 1 of the 2 that had none.", "In 14 random cases with no spin in the narrower cells, VASP's r²SCAN+rVV10 gave the saddles' heights over their two ends within 0.008 eV of this program's on average (1.0% of their mean size), and 0.04 eV at worst."], "outcome": "The top is a saddle that was converged on DFT's forces, with a negative curvature along its mode. DFT relaxations from its two sides gave the structures before and after it. Those could stop at 0.05 eV/Å, so either may be a shelf and no true minimum.", "top_above_the_reactants_eV": {"covered": {"rev-vdW-DF2": 0.18, "r²SCAN+rVV10": 0.23, "optB88-vdW": 0.22, "RPBE": 0.63, "range": "0.45 eV, 143% of their mean size (0.05 eV without RPBE)"}, "clean": {"rev-vdW-DF2": 0.68, "r²SCAN+rVV10": 0.74, "optB88-vdW": 0.72, "RPBE": 1.11}}, "top_above_the_free_molecule_eV": {"covered": {"rev-vdW-DF2": -0.4, "r²SCAN+rVV10": -0.37, "optB88-vdW": -0.5, "RPBE": 1.12, "range": "1.62 eV, 271% of their mean size (0.13 eV without RPBE)", "signs": "differ, but only by RPBE's"}, "clean": {"rev-vdW-DF2": 0.12, "r²SCAN+rVV10": 0.08, "optB88-vdW": 0.0, "RPBE": 1.51}}, "rise_of_the_top_from_the_clean_face_eV": {"rev-vdW-DF2": -0.52, "r²SCAN+rVV10": -0.46, "optB88-vdW": -0.5, "RPBE": -0.39, "range": "0.13 eV, 28% of their mean size (0.06 eV without RPBE)", "signs": "agree"}, "rates": {"about": "By transition-state theory, at kT/h over the highest in free energy of the top and the two sides, with no tunnelling, diffusion or count of equivalent paths. Where two fragments meet, a constant is per site, and is to be multiplied by both coverages. The adsorbate's atoms vibrate harmonically on a rigid slab, with imaginary modes and those under 50 cm⁻¹ raised to that, which understates the entropy of what is loosely bound. They leave out the layer's own vibrations and the entropy of its arrangements. The products apart have no energy here, so no rise to them is counted.", "°C": [200, 300, 400], "forward": {"rev-vdW-DF2_zero_point_change_to_the_top_eV": -0.03, "rev-vdW-DF2_prefactor_over_the_top_at_300_°C_per_s": "1.2e+12", "log10_rate_constant_per_s": {"rev-vdW-DF2": [10.4, 10.7, 10.9], "r²SCAN+rVV10": [9.8, 10.2, 10.5], "optB88-vdW": [10.0, 10.3, 10.6], "RPBE": [5.6, 6.8, 7.6], "range": [4.8, 3.9, 3.3], "range_without_RPBE": [0.6, 0.5, 0.4]}}, "from_the_gas": {"about": "Of an ideal gas that is trapped at every collision, and then either leaves or takes this step, on 15 sites a nm².", "collisions_per_site_and_s_at_10_Pa": [4900.0, 4500.0, 4100.0], "log10_chance_per_collision": {"rev-vdW-DF2": [-1.1, -1.7, -2.0], "r²SCAN+rVV10": [-1.4, -1.9, -2.2], "optB88-vdW": [-0.3, -0.8, -1.3], "RPBE": [-17.3, -15.0, -13.4], "range": [17.0, 14.2, 12.1], "range_without_RPBE": [1.1, 1.1, 0.9]}}}, "in_rev-vdW-DF2": {"apart": {"Si2Cl6*": "no bond to the slab", "Cl*": "Cl to 1 Si"}, "along_the_path": {"before": {"eV_against_the_top_on_the_structures_mesh": -0.19, "parting_Cl1–Si2_Å": 2.06, "bonded": "no bond to the slab"}, "top": {"eV_against_the_top_on_the_structures_mesh": 0.0, "parting_Cl1–Si2_Å": 2.21, "bonded": "Si to 1 Si"}, "after": {"eV_against_the_top_on_the_structures_mesh": -1.04, "parting_Cl1–Si2_Å": 3.58, "bonded": "Cl to 1 Si; Si to 1 Si"}}, "at_the_top": {"bonds_to_the_slab_Å": {"Si2–Si(l)": [2.65]}, "own_bonds_Å": {"Cl1–Si2": 2.21, "Si2–Cl3": 2.15, "Si2–Cl4": 2.09, "Si2–Si5": 2.38, "Si5–Cl6": 2.09, "Si5–Cl7": 2.05, "Si5–Cl8": 2.06}, "bader_charge_e": -0.42, "bader_charges_e": {"Cl1": -0.69, "Si2": 1.86, "Cl3": -0.7, "Cl4": -0.73, "Si5": 2.02, "Cl6": -0.75, "Cl7": -0.71, "Cl8": -0.73}, "work_function_eV": {"the_layer_alone": 4.72, "with_it": 5.32}, "wavenumbers_cm-1": "29i 25 26 34 42 57 67 77 97 103 127 140 168 170 183 206 236 264 365 399 474 515 541 560", "structure_Å": "Cl1 0.00 0.00 2.60; Si2 0.86 -1.79 3.57; Cl3 0.50 -0.88 5.48; Cl4 -0.53 -3.34 3.69; Si5 3.01 -2.41 4.39; Cl6 4.09 -3.63 3.08; Cl7 2.88 -3.49 6.13; Cl8 4.17 -0.73 4.71; Si(l) 1.45 -2.49 1.09"}}, "notes": ["Si2Cl6* is taken as it lands from the gas, with no full bond from its Si to the slab. A form with one may be much lower, and may be the one in which it lands on another face.", "The two faces' tops are bound in unlike ways, so their difference includes a change of path.", "In RPBE the reactant lies above the free molecule at this structure, so barriers and rates from that state mean little there."], "notes_on_the_results": {"doubts": ["Cl* moves an atom of the slab or the layer by 0.82 Å, so it doesn't simply lie on the face as that was cut."]}, "run_times": ["a search for a fragment's layers with the learned potential PET-MAD (132 atoms): 5,184 s on 16 vCPUs (AMD EPYC).", "anneals by molecular dynamics, and relaxations with a learned potential, and not DFT (108 atoms): 85 s on one shared H100.", "relaxations with a learned potential, and not DFT (108 atoms): 2 s on one shared H100.", "rev-vdW-DF2 relaxation of a slab in our DFT code, 4 runs (108 atoms): 117 to 162 s each on 16 vCPUs (AMD EPYC).", "rev-vdW-DF2 single point on a slab in our DFT code, with a search for lower electronic states, 4 runs (108 to 116 atoms): 28 to 1,047 s each on 16 vCPUs (AMD EPYC, Intel Xeon).", "a search for a fragment's poses with the learned potential PET-MAD (116 atoms): 704 s on 16 vCPUs (Intel Xeon).", "a search for a step's saddles with the learned potential PET-MAD (116 atoms): 2,662 s on 16 vCPUs (Intel Xeon).", "rev-vdW-DF2 search for a saddle and its ends in our DFT code, with the learned potential PET-MAD choosing the steps (116 atoms): 4,745 s on 16 vCPUs (Intel Xeon).", "r²SCAN+rVV10 single point on a slab in our DFT code, with a search for lower electronic states, 2 runs (108 to 116 atoms): 169 to 192 s each on 16 vCPUs (AMD EPYC).", "optB88-vdW single point on a slab in our DFT code, with a search for lower electronic states, 2 runs (108 to 116 atoms): 51 to 82 s each on 16 vCPUs (AMD EPYC, Intel Xeon).", "RPBE single point on a slab in our DFT code, with a search for lower electronic states, 2 runs (108 to 116 atoms): 29 to 45 s each on 16 vCPUs (AMD EPYC, Intel Xeon).", "rev-vdW-DF2 force constants of an adsorbate by finite differences in our DFT code, 2 runs (116 atoms): 690 to 1,098 s each on 16 vCPUs (Intel Xeon)."]}